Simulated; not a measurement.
{"material": "amorphous Ge₃₈S₃₃Se₂₉", "family": "selector and phase-change alloys", "design": {"base": "Ge", "second": "Se", "second_percent": 29, "third": "S", "third_percent": 33, "fourth": null, "fourth_percent": 0}, "nominal_atomic_percent": {"Ge": 38.0, "S": 33.0, "Se": 29.0}, "method": "One cell of this glass, which learned potentials quenched from the melt and DFT then relaxed. One cell's values scatter about the glass's. The melts were cooled under a load, which was chosen to bring six trial glasses near their measured densities. So fast a quench leaves more disorder than a real glass has, and the composition may really crystallise or unmix. VASP then calculated the cells in r²SCAN+rVV10 at one k-point, without spin. A cell counts as relaxed if no force is over 0.15 eV/Å. A learned potential proposes how the ions follow a strain or a field, and directions in which it slides are pinned. That can leave one cell's modulus a fifth too high. The moduli are Voigt's averages, an upper bound. Neighbours are counted within 0.4 Å of the sum of their covalent radii but not across four-membered rings, and their means are over the atoms. The mean bond length averages each kind of bond's median. The formation energy is from the elements' crystals and molecules, whose runs had their own cutoff and k-meshes, with no correction. The electrons' responses are plain r²SCAN's. The spectrum is of independent electrons on a finer mesh, with the empty bands raised by HSE06's shift. Tauc's line is fitted where α is 100,000 to 400,000 per cm. The index is at 1550 nm, from that spectrum alone. The index leaves out the defects' absorption, below the Tauc gap or under 0.25 eV in r²SCAN. A nearly gapless cell's index can be a fifth from the others'.", "check_against_measurements": {"summary": "Against measurements on chalcogenide films and glasses, this method's mean error, and its root-mean-square error in a change, were: density 3% low and 4% (32 cases, and 1 with no value); Young's modulus 14% low and 20% (32 cases); index 7% high and 11% (18 cases); dielectric constant κ 4% high and 24% (8 cases, and 2 with no value); Tauc gap 22% low and 29% (27 cases). Over amorphous materials of all sorts, they were 1% high and 2% for 50 bond lengths, and 1% high and 13% for 53 coordination numbers. Between like materials the Tauc gap did no better than predicting no change. There were too few cases to judge dielectric constant κ. No formation energy or thermal conductivity was compared.", "properties": {"density": {"bar": "met", "least_change_taken_as_resolved": "10%"}, "Young's modulus": {"bar": "missed, with an error in a change of 20%, against a bar of 13% and 44% for predicting no change", "least_change_taken_as_resolved": "22%"}, "refractive index": {"bar": "missed, with an error in a change of 11%, against a bar of 3.5% and 22% for predicting no change", "least_change_taken_as_resolved": "13%"}, "mean bond length": {"bar": "missed, with an error in a change of 2.7% among films, against a bar of 2% and 22% for predicting no change", "least_change_taken_as_resolved": "4%"}, "mean coordination number": {"bar": "missed, with an error in a change of 13% (15% among films), against a bar of 10% and 69% for predicting no change", "least_change_taken_as_resolved": "17%"}}, "failed": {"Tauc gap, between like materials": "an error in a change of 29%, against a bar of 9% and 24% for predicting no change"}}, "atoms_in_the_cell": {"Ge": 38, "S": 33, "Se": 29}, "density_g_per_cm3": 3.671, "youngs_modulus_gpa": 20.355, "mean_coordination": 2.76, "mean_bond_length_angstrom": 2.325, "formation_energy_ev_per_atom": -0.216, "static_dielectric_constant": 9.527, "refractive_index": 2.49, "tauc_gap_ev": 1.572, "bulk_modulus_gpa": 13.087, "shear_modulus_gpa": 8.203, "electronic_dielectric_constant": 6.13, "hse06_gap_between_levels_at_gamma_ev": 1.308, "failures": [], "structure_from_the_learned_potential": {"cubic_cell_side_angstrom": 13.825, "positions_angstrom": {"Ge": [[12.564, 8.303, 4.12], [8.267, 1.586, 0.375], [6.599, 9.971, 3.346], [4.991, 4.776, 5.1], [12.038, 6.085, 10.8], [1.347, 6.461, 9.239], [2.231, 12.269, 10.944], [13.368, 0.41, 10.803], [8.287, 10.712, 11.862], [7.808, 1.432, 7.723], [1.19, 7.062, 2.388], [11.692, 4.317, 13.802], [9.795, 8.308, 6.489], [3.116, 9.584, 8.598], [7.649, 6.294, 6.163], [5.389, 6.585, 12.942], [7.052, 12.393, 9.089], [13.134, 4.599, 3.939], [4.461, 5.515, 10.812], [3.112, 12.58, 6.428], [10.641, 1.121, 8.789], [10.497, 2.633, 2.811], [13.271, 1.253, 4.861], [5.218, 3.012, 13.448], [1.251, 12.283, 0.306], [5.323, 0.956, 5.25], [4.554, 6.518, 7.661], [7.456, 13.146, 2.454], [10.022, 8.891, 10.009], [7.047, 9.852, 0.109], [12.938, 1.523, 7.84], [8.217, 4.982, 13.425], [1.159, 10.864, 3.686], [2.575, 0.999, 13.244], [0.854, 6.356, 13.05], [2.21, 8.12, 5.583], [2.956, 2.379, 3.963], [9.966, 10.18, 2.488]], "S": [[2.441, 9.016, 3.336], [2.488, 12.501, 4.141], [7.081, 5.56, 4.178], [12.91, 8.111, 1.987], [5.132, 8.73, 13.588], [3.376, 1.796, 6.117], [2.234, 7.598, 0.329], [0.397, 2.072, 9.591], [7.658, 12.755, 11.32], [2.631, 5.349, 7.803], [3.237, 0.449, 11.219], [1.155, 8.719, 9.229], [9.273, 2.871, 8.664], [6.056, 11.428, 1.416], [9.984, 6.679, 10.312], [11.512, 2.281, 0.845], [8.14, 8.705, 1.736], [6.096, 1.041, 0.091], [8.683, 2.998, 12.497], [11.909, 4.015, 11.606], [3.066, 13.344, 0.98], [1.837, 10.819, 12.601], [3.028, 3.007, 0.193], [10.321, 8.435, 4.218], [7.489, 6.57, 12.07], [4.531, 7.206, 5.534], [0.265, 12.335, 9.887], [9.817, 6.102, 6.709], [13.325, 3.068, 6.221], [4.785, 1.388, 3.129], [3.303, 10.091, 6.469], [8.309, 2.66, 2.348], [10.844, 4.544, 3.832]], "Se": [[9.266, 13.308, 0.689], [13.558, 11.525, 1.858], [11.034, 0.375, 11.029], [0.084, 4.703, 0.76], [1.929, 5.18, 11.236], [7.488, 8.7, 6.373], [7.308, 2.208, 5.577], [3.996, 11.501, 9.657], [3.122, 4.651, 3.416], [0.153, 0.579, 13.192], [13.231, 6.536, 5.466], [11.088, 0.714, 4.09], [12.966, 7.724, 12.202], [6.0, 0.861, 9.012], [4.846, 8.211, 9.247], [10.667, 10.245, 11.851], [6.132, 4.844, 0.97], [13.009, 5.774, 8.677], [13.648, 13.471, 6.572], [11.149, 9.548, 7.983], [9.299, 13.318, 7.66], [5.578, 12.54, 5.79], [5.345, 3.307, 11.173], [8.542, 11.476, 4.04], [6.504, 5.253, 8.008], [0.883, 1.579, 3.029], [7.731, 9.373, 9.958], [10.11, 5.94, 0.643], [13.307, 10.284, 5.251]]}}, "structure_relaxed_by_dft": {"cubic_cell_side_angstrom": 14.033, "positions_angstrom": {"Ge": [[12.756, 8.478, 4.274], [8.453, 1.669, 0.473], [6.637, 10.209, 3.408], [5.037, 4.845, 5.216], [12.272, 6.125, 10.984], [1.42, 6.607, 9.358], [2.213, 12.582, 10.928], [13.407, 0.387, 10.996], [8.341, 10.672, 12.048], [7.826, 1.228, 8.01], [1.132, 7.018, 2.389], [11.935, 4.471, 0.05], [9.874, 8.439, 6.62], [3.021, 9.802, 8.586], [7.71, 6.398, 6.283], [5.635, 6.642, 13.245], [7.034, 12.393, 9.323], [13.344, 4.934, 3.943], [4.688, 5.742, 11.098], [2.968, 12.727, 6.265], [10.765, 0.882, 9.079], [10.726, 2.79, 2.925], [13.676, 1.607, 4.879], [5.338, 3.034, 13.613], [1.426, 12.403, 0.186], [5.35, 0.947, 5.335], [4.574, 6.685, 7.754], [7.56, 13.346, 2.412], [10.103, 8.863, 10.181], [7.222, 9.908, 0.192], [12.805, 2.042, 7.961], [8.443, 5.02, 13.746], [1.229, 10.883, 3.564], [2.591, 0.998, 13.355], [0.927, 6.568, 13.177], [2.22, 8.204, 5.65], [3.056, 2.41, 3.917], [10.084, 10.403, 2.661]], "S": [[2.478, 8.991, 3.393], [2.567, 12.538, 3.914], [7.145, 5.595, 4.329], [13.027, 8.124, 2.136], [5.292, 8.729, 14.006], [3.365, 1.795, 6.084], [2.199, 7.823, 0.351], [0.078, 2.135, 9.914], [7.597, 12.687, 11.602], [2.683, 5.47, 7.909], [3.2, 0.561, 11.272], [1.069, 8.843, 9.144], [9.245, 2.612, 9.019], [6.205, 11.59, 1.357], [10.189, 6.648, 10.451], [11.8, 2.456, 0.963], [8.284, 8.89, 1.933], [6.296, 1.095, 0.048], [8.931, 3.056, 12.795], [12.096, 4.098, 11.885], [3.206, 13.545, 0.86], [2.076, 11.078, 12.566], [3.14, 2.995, 0.149], [10.495, 8.675, 4.395], [7.743, 6.654, 12.409], [4.57, 7.305, 5.606], [0.179, 12.548, 10.033], [9.872, 6.231, 6.845], [0.041, 3.6, 5.754], [4.939, 1.402, 3.176], [3.306, 10.215, 6.435], [8.496, 2.712, 2.461], [10.973, 4.637, 4.037]], "Se": [[9.439, 13.58, 0.734], [0.022, 11.113, 1.493], [11.108, 0.158, 11.413], [0.171, 4.904, 0.671], [2.119, 5.434, 11.382], [7.557, 8.82, 6.426], [7.339, 2.137, 5.877], [3.864, 11.837, 9.451], [3.359, 4.708, 3.385], [0.207, 0.45, 13.432], [13.3, 6.746, 5.682], [11.463, 0.935, 4.203], [13.193, 7.855, 12.289], [5.98, 0.66, 9.29], [4.704, 8.393, 9.37], [10.721, 10.232, 12.02], [6.276, 4.842, 0.989], [13.32, 5.731, 8.901], [13.914, 0.152, 6.712], [11.196, 9.636, 8.167], [9.242, 13.281, 7.977], [5.502, 12.712, 5.838], [5.482, 3.478, 11.339], [8.585, 11.738, 4.117], [6.55, 5.454, 8.171], [1.029, 1.619, 2.932], [7.783, 9.289, 10.168], [10.309, 6.054, 0.752], [13.551, 10.554, 5.165]]}}, "run_times": ["melt and quench on a learned NEP in LAMMPS, and an anneal on PET-MAD-S 1.6, 6 runs (100 atoms): 954 to 1,520 s each on 4 vCPUs (AMD EPYC).", "r²SCAN+rVV10 relaxation in VASP, 6 runs (100 atoms): 445 to 4,127 s each on 16 vCPUs (AMD EPYC, Intel Xeon).", "r²SCAN response to a field in VASP, 4 runs (100 atoms): 1,150 to 3,476 s each on 16 vCPUs (AMD EPYC, Intel Xeon).", "r²SCAN+rVV10 force constants in VASP, 4 runs (100 atoms): 576 to 893 s each on 16 vCPUs (AMD EPYC).", "r²SCAN+rVV10 elastic constants in VASP, 6 runs (100 atoms): 685 to 1,287 s each on 16 vCPUs (AMD EPYC, Intel Xeon).", "HSE06 levels in VASP, 4 runs (100 atoms): 119 to 398 s each on 16 vCPUs (AMD EPYC).", "r²SCAN optical spectrum in VASP, 4 runs (100 atoms): 612 to 1,298 s each on 16 vCPUs (AMD EPYC, Intel Xeon)."]}